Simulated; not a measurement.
{"formula": "BaAg2SiSe3S", "space_group": "Cm", "property": "effective masses", "method": {"name": "r²SCAN+rVV10 without spin–orbit coupling or phonons, as the bare bands' conductivity masses, averaged over each edge's carriers at 300 K", "program": "The DFT code and BoltzTraP2 26.3.1", "known_error": "In our tests against HSE06 with spin–orbit coupling, r²SCAN's mean masses were 8% off for the electrons of 12 semiconductors and 13% off for the holes of nine, which were mostly too light."}, "notes": ["A carrier's mass is the harmonic mean over directions.", "The distance to the next band is the least at one k-point, among the states within 0.1 eV of the edge.", "Coordinates of k are in the reciprocal axes of the conventional cell.", "The remaining notes are on the crystal's structure and ground state.", "r²SCAN+rVV10 puts Cu's and Ag's filled d levels too high, so such a compound's gap is typically 0.6 to 1.1 eV too narrow, and can close."], "values": {"electron_mass_mₑ": 0.21, "electron_masses_by_direction_mₑ": {"at 6° from a": 0.3, "across that direction": 0.18}, "electron_density_of_states_mass_mₑ": 0.2, "effective_density_of_conduction_states_at_300_K_per_cm3": 2.3e+18, "conduction_bottom_at": "Γ", "distance_to_the_next_conduction_band_eV": 1.79, "hole_mass_mₑ": 0.46, "hole_masses_by_direction_mₑ": {"along b": 0.39, "at 9° from the normal to the ab plane": 0.4, "at 9° from a": 0.7}, "hole_density_of_states_mass_mₑ": 0.46, "effective_density_of_valence_states_at_300_K_per_cm3": 7.9e+18, "valence_top_at": "zone-boundary point k = (1, 0, −0.5)", "distance_to_the_next_valence_band_eV": 1.29}, "structure": {"cell": {"a": 8.171, "b": 9.932, "c": 6.347, "beta": 129.27}, "sites": [["Ag", "4b", 0, 0.2435, 0], ["Ba", "2a", 0.4861, 0, 0.4889], ["Si", "2a", -0.0059, 0, 0.513], ["Se", "2a", 0.6525, 0, 0.1233], ["Se", "4b", 0.1473, 0.1893, 0.5059], ["S", "2a", 0.0221, 0, 0.8692]], "relaxed_in": "r²SCAN+rVV10", "starting_structure": "a calculated one from the Open Quantum Materials Database"}, "ground_state": {"method": "r²SCAN+rVV10", "program": "dft", "energy_above_hull_meV_per_atom": 11, "magnetic_order": "none"}, "run_times": {"this_property": ["r²SCAN+rVV10 single point with band energies, 5 runs (8 atoms, 5×5×5 k-mesh): from 11 s (bands at 88 k-points) to 24 s (bands at 320 k-points) on 16 vCPUs (AMD EPYC), summing to 94 s.", "r²SCAN+rVV10 single point with band energies (8 atoms, 5×5×5 k-mesh, bands at 13 k-points): 22 s on 4 vCPUs (AMD EPYC).", "BoltzTraP2, band interpolation and Boltzmann transport (8 atoms, 2 bands, 519 irreducible k-points): 22 s on 4 vCPUs (Intel Xeon).", "Together these used 28 vCPU-minutes."]}}